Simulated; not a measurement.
{"formula": "KHg2(SO3)Cl3", "space_group": "Cmc2_1", "property": "one free layer's structure and bands, and the energy to peel it off the crystal", "method": {"name": "r²SCAN+rVV10, with HSE06 for the gap that is marked so", "program": "dft", "known_error": "In our tests its exfoliation energies lay within the wide scatter of measurements for three crystals and 35% under the one measurement for a fourth, the gaps of 11 monolayers were on average a fifth narrower than tunnelling spectra give on a substrate (which itself narrows them), and the ionisation energies of three dichalcogenides were within 0.15 eV of the usual values on a substrate, so that with the narrow gaps their affinities came out 0.4 to 0.6 eV too large, while wide-gap BN's ionisation energy was 1.5 eV too small. Those tests were all without HSE06."}, "notes": ["Energies are for each Å² that the layer has in the crystal.", "The layer's other figures leave out spin–orbit coupling.", "The layer was relaxed with about 14 Å of vacuum between its images, keeping its symmetry, and wasn't tested for distortions or unstable vibrations. Its cell is converged to about 0.3% by its stress, with any steps made between relaxations in fixed cells.", "The space group and the ground state are the bulk crystal's, as are the sizes of the errors in the later notes, though their warnings about the method hold for the layer too.", "The remaining notes are on the crystal's structure and ground state.", "The gap in r²SCAN+rVV10 is typically 20 to 30% too narrow, by our tests."], "caution": "Some of these results are doubtful; see the notes after them.", "values": {"exfoliation_energy_meV_per_Å2": null, "exfoliation_energy_without_relaxing_the_layer_meV_per_Å2": 61.7, "layer_band_gap_eV": null, "layer_spacing_in_the_crystal_Å": 10.71, "shortest_contact_between_layers_Å": 3.13}, "structure": {"free_layer": {"layer_group_in_its_standard_setting": "pm2_1n", "cell": {"a": 5.269, "b": 6.467, "gamma": 90.0}, "columns": ["element", "x", "y", "height_Å"], "atoms": [["K", 0.5, 0.4685, -0.25], ["K", 0.0, 0.9685, 0.25], ["Hg", 0.5, 0.1407, -3.786], ["Hg", 0.0, 0.6229, -3.756], ["Hg", 0.5, 0.1229, 3.756], ["Hg", 0.0, 0.6408, 3.786], ["S", 0.5, 0.9181, -1.897], ["S", 0.0, 0.4181, 1.897], ["Cl", 0.5, 0.4354, -5.162], ["Cl", 0.0, 0.9165, -5.1], ["Cl", 0.0, 0.3238, -2.396], ["Cl", 0.5, 0.8238, 2.396], ["Cl", 0.5, 0.4165, 5.1], ["Cl", 0.0, 0.9354, 5.162], ["O", 0.27, 0.7884, -1.858], ["O", 0.73, 0.7884, -1.858], ["O", 0.5, 0.0655, -0.77], ["O", 0.0, 0.5655, 0.77], ["O", 0.23, 0.2884, 1.858], ["O", 0.77, 0.2884, 1.858]], "relaxed_in": "r²SCAN+rVV10"}, "bulk_crystal": {"cell": {"a": 5.812, "b": 21.421, "c": 6.776}, "sites": [["K", "4a", 0, 0.2359, 0], ["Hg", "4a", 0, 0.06, 0.4668], ["Hg", "4a", 0, 0.4001, 0.3641], ["S", "4a", 0, 0.1682, 0.5502], ["Cl", "4a", 0, 0.0522, 0.9426], ["Cl", "4a", 0, 0.3448, 0.6578], ["Cl", "4a", 0, 0.4645, 0.0849], ["O", "4a", 0, 0.2073, 0.3743], ["O", "8b", 0.2092, 0.1775, 0.671]], "relaxed_in": "r²SCAN+rVV10", "starting_structure": "a calculated one from the Materials Project"}}, "ground_state": {"method": "r²SCAN+rVV10", "program": "dft", "energy_above_hull_meV_per_atom": 55, "magnetic_order": "none"}, "notes_on_the_results": {"notes": ["As the free layer relaxes it breaks or forms bonds (Hg–K goes from 4.92 to 4.12 Å), so it's no longer the crystal's layer. So the relaxed layer's figures are unreliable, and none is given as a value. Its structure is given as its runs left it.", "The layer changes its shape when it's freed, with atoms moving by up to 2.6 Å.", "Where the edges lie is less sure than the gap, since other valleys may come close.", "In HSE06, by the DFT code, at the same positions and without spin–orbit coupling, the layer's gap is 4.40 eV, indirect by 0.16 eV. The crystal's gap in HSE06 is 3.92 eV.", "In the DFT code's r²SCAN+rVV10, the layer's gap is 3.52 eV with spin–orbit coupling and 3.54 eV without.", "The shortest contact between the crystal's layers is Hg–Cl, which may be partly a chemical bond, unlike those in the van der Waals crystals of our tests.", "The longer bonds between the layers would make the crystal count as three-dimensional if all were about 0.1 Å shorter, so calling it layered says little about how firmly the layers hold."]}, "run_times": {"this_property": ["r²SCAN+rVV10 single point, 4 runs (20 atoms): from 30 s (12 k-points, cell with vacuum) to 63 s (16 k-points, cell with vacuum) on 4 vCPUs (AMD EPYC), summing to 2.8 min.", "r²SCAN+rVV10 single point, 2 runs (20 atoms, 48 k-points): 13 to 15 s each on 16 vCPUs (AMD EPYC).", "r²SCAN+rVV10 relaxation in a fixed cell, 9 runs (20 atoms, 16 k-points, cell with vacuum): from 17 s (5 steps) to 52 s (15 steps) on 16 vCPUs (AMD EPYC), summing to 5.0 min.", "r²SCAN+rVV10 single point with band energies, 4 runs (20 atoms, cell with vacuum): from 25 s (18 k-points, bands at 23 k-points) to 38 s (18 k-points, bands at 46 k-points) on 16 vCPUs (AMD EPYC), summing to 2.2 min.", "HSE06 single point (20 atoms, 8 k-points, cell with vacuum): 35 s on 32 vCPUs (AMD EPYC).", "HSE06 single point with band energies (20 atoms, 15 k-points, bands at 1 k-point): 30 s on 16 vCPUs (AMD EPYC).", "r²SCAN+rVV10+SOC single point with band energies (20 atoms, 12 k-points, bands at 14 k-points, cell with vacuum): 73 s on 16 vCPUs (AMD EPYC).", "Together these used 3.0 vCPU-hours."]}}